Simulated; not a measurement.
{"formula": "AgCuGa2Se4", "space_group": "I-4", "property": "Raman spectrum", "method": {"name": "harmonic modes at Γ, from force constants, Born charges and Raman tensors by perturbation theory in r²SCAN, with Placzek's formula for a powder's areas at 532 nm and 300 K, off resonance", "program": "The DFT code, with our own scripts for the modes, their symmetries and their areas", "known_error": "In our tests on 40 insulators, half of 110 measured Raman lines were met within 1.4%, and nine in ten within 7%."}, "notes": ["Strongest means of largest area. Widths aren't calculated, and a narrow line may stand taller.", "Only a few kinds of bond are examined in naming a mode's motion, so it may also stretch others.", "Copper's filled 3d levels lie too high in r²SCAN, which often makes the gap far too narrow, so the electrons' response may be several times too large.", "Stability away from Γ wasn't calculated.", "The remaining notes are on the crystal's structure and ground state.", "r²SCAN puts Cu's and Ag's filled d levels too high, so such a compound's gap is typically 0.6 to 1.1 eV too narrow, and can close."], "caution": "Some of these results are doubtful; see the notes after them.", "values": {"lines_allowed_by_symmetry": 15, "strongest_line_cm-1": null, "strongest_line_percent_of_area": null, "strongest_line_efficiency_1e-9_per_cm_per_sr": null, "total_efficiency_1e-9_per_cm_per_sr": null, "lines": [{"frequency_cm-1": 42, "symmetry": "E", "area_percent_of_strongest": null, "kinetic_energy_and_motion": "Ag 42%, Se 32%, Cu 20%"}, {"frequency_cm-1": 63, "symmetry": "B", "area_percent_of_strongest": null, "kinetic_energy_and_motion": "Ag 58%, Ga 21%, Se 21%"}, {"frequency_cm-1": 80, "symmetry": "B", "area_percent_of_strongest": null, "kinetic_energy_and_motion": "Cu 53%, Se 22%, Ga 21%"}, {"frequency_cm-1": 90, "symmetry": "E", "area_percent_of_strongest": null, "kinetic_energy_and_motion": "Ga 42%, Se 34%, Cu 18%"}, {"frequency_cm-1": 139, "symmetry": "E", "area_percent_of_strongest": null, "kinetic_energy_and_motion": "Se 28%, Cu 27%, Ag 25%"}, {"frequency_cm-1": 163, "symmetry": "B", "area_percent_of_strongest": null, "kinetic_energy_and_motion": "Se 44%, Ga 29%"}, {"frequency_cm-1": 169, "symmetry": "A", "area_percent_of_strongest": null, "kinetic_energy_and_motion": "Se 100%"}, {"frequency_cm-1": 170, "symmetry": "B", "area_percent_of_strongest": null, "kinetic_energy_and_motion": "Se 62%, Cu 24%; stretches Cu–Se"}, {"frequency_cm-1": 174, "symmetry": "E", "area_percent_of_strongest": null, "kinetic_energy_and_motion": "Se 64%, Cu 24%; stretches Cu–Se"}, {"frequency_cm-1": 176, "symmetry": "A", "area_percent_of_strongest": null, "kinetic_energy_and_motion": "Se 100%"}, {"frequency_cm-1": 200, "symmetry": "A", "area_percent_of_strongest": null, "kinetic_energy_and_motion": "Se 100%; stretches Ga–Se"}, {"frequency_cm-1": 227, "symmetry": "B", "area_percent_of_strongest": null, "kinetic_energy_and_motion": "Se 51%, Ga 49%; stretches Ga–Se"}, {"frequency_cm-1": 232, "symmetry": "E", "area_percent_of_strongest": null, "kinetic_energy_and_motion": "Ga 51%, Se 49%; stretches Ga–Se"}, {"frequency_cm-1": 238, "symmetry": "E", "area_percent_of_strongest": null, "kinetic_energy_and_motion": "Ga 56%, Se 44%; stretches Ga–Se"}, {"frequency_cm-1": 248, "symmetry": "B", "area_percent_of_strongest": null, "kinetic_energy_and_motion": "Ga 51%, Se 49%; stretches Ga–Se"}], "optical_modes_by_where_symmetry_allows_them": {"Raman": "3A", "Raman and infrared": "6B + 6E"}, "mean_electronic_permittivity": 8.94}, "structure": {"cell": {"a": 5.785, "c": 11.144}, "sites": [["Ag", "2a", 0, 0, 0], ["Cu", "2c", 0, 0.5, 0.25], ["Ga", "2b", 0, 0, 0.5], ["Ga", "2d", 0, 0.5, 0.75], ["Se", "8g", 0.2352, 0.2361, 0.3682]], "relaxed_in": "r²SCAN", "starting_structure": "a calculated one from the Materials Project"}, "ground_state": {"method": "r²SCAN", "program": "dft", "energy_above_hull_meV_per_atom": 11, "magnetic_order": "none"}, "notes_on_the_results": {"notes": ["In r²SCAN the least direct gap is only 0.58 eV, under our limit of 0.7 eV, below which a response of third order depends strongly on the gap, and may not be converged. So the lines' areas are unsettled, and nothing that rests on them counts as a value.", "Its lines under 50 cm⁻¹ aren't counted among the strongest, in the shares or in the efficiencies. They lie close to the laser's own line, and their areas go nearly as the inverse square of an unsure frequency. As calculated, and in percent of the strongest line above 50 cm⁻¹, the area is 6 at 42 cm⁻¹.", "By the unsettled areas, the line of largest area above 50 cm⁻¹, at 176 cm⁻¹ and of symmetry A, has an efficiency of 17032 × 10⁻⁹ per cm and steradian, and 68% of the area of all the transverse lines above 50 cm⁻¹. Together, they have 25134 × 10⁻⁹ per cm and steradian.", "In the vibration at 176 cm⁻¹, with the largest move of an atom taken as 0.1 Å, the first-order changes of length include +0.04 to +0.07 Å for Ga–Se (2.42 to 2.44 Å long), −0.07 Å for Cu–Se (2.43 Å long) and −0.05 Å for Ag–Se (2.61 Å long).", "With a least direct gap of only 0.58 eV in r²SCAN, the Raman strengths are rough, and in our test a gap of 1.2 eV gave ZnO the wrong strongest line. They grow fast as a gap narrows, so any error in the gap shows in them, and a laser of 2.33 eV that is near the real gap, or above it, gives other strengths, by resonance.", "Polar modes are given at their transverse frequencies, with only the Raman area that is scattered within about 15 cm⁻¹ of those. Their longitudinal and oblique waves scatter at other frequencies, up to 264 cm⁻¹, and are left out of the lines, the total and the shares."]}, "run_times": {"this_property": ["r²SCAN DFPT Γ-point phonons, permittivity and Born charges with their ground state (8 atoms, 200 k-points, further k-points of its own for the field's response): 2.5 min on 16 vCPUs (AMD EPYC).", "r²SCAN DFPT Raman tensors and χ⁽²⁾ with their ground state (8 atoms, 4×4×4 k-mesh, 7×7×7 k-mesh for the density and further k-points of its own for the field's response): 23 min on 16 vCPUs (AMD EPYC).", "Together these used 6.8 vCPU-hours."]}}